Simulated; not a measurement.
{"formula": "ScPtSn", "space_group": "P-62m", "property": "phonon spectrum", "method": {"name": "harmonic phonons by finite displacements in r²SCAN", "program": "Our DFT code for the forces and phonopy 4.13 for the interpolation, with our own scripts for the force constants and sums", "known_error": "In our tests of r²SCAN, 11 of 136 crystals with a measured structure had an imaginary mode, and in 7 crystals whose lowest mode was at 20i to 73i cm⁻¹, VASP's lay within 9 cm⁻¹ of it."}, "notes": ["The force constants are from frozen waves at 6 distinct wavevectors, on a superlattice that is at least 14 Å across.", "The electrons are smeared by 0.15 eV, which weakens any anomaly that comes from the Fermi surface.", "The zone's boundary is listed only where a wave doubles the cell.", "In a metal an imaginary mode can depend on the functional: in our test on a compound without moments, one of about 70i cm⁻¹ in r²SCAN was a real 75 in PBEsol.", "The k-points can move a metal's low modes far: in our tests a denser mesh raised one by half in one metal, and made a large imaginary one real in another.", "The dispersion's lines are in the reciprocal axes of the conventional cell, and run from Γ up to the wave that doubles the primitive cell. A point with * is interpolated, which is least sure for the lowest branches, and can make a real mode imaginary.", "A negative frequency is an imaginary one.", "The values leave out spin–orbit coupling.", "The remaining notes are on the crystal's structure and ground state.", "A real form can lie above another if it is made at high pressure or temperature. DFT can also misrank two forms, as r²SCAN puts rutile above anatase, and hcp Co above bcc."], "caution": "Some of these results are doubtful; see the notes after them.", "structure": {"cell": {"a": 7.383, "c": 3.723}, "sites": [["Sc", "3f", 0.3954, 0, 0], ["Pt", "1a", 0, 0, 0], ["Pt", "2d", "1/3", "2/3", 0.5], ["Sn", "3g", 0.7296, 0, 0.5]], "relaxed_in": "r²SCAN", "starting_structure": "a calculated one from the Materials Project"}, "values": {"has_imaginary_modes": true, "most_imaginary_frequency_cm-1": -49, "most_imaginary_at": "A", "highest_frequency_cm-1": 251, "optical_frequencies_at_gamma_cm-1": [67, 73, 85, 85, 109, 109, 112, 126, 126, 139, 146, 146, 158, 162, 162, 164, 164, 180, 180, 194, 220, 220, 226, 232], "frequencies_at_zone_boundary_cm-1": {"A": [-49, 34, 71, 71, 78, 78, 92, 92, 106, 137, 137, 144, 144, 144, 151, 161, 161, 162, 162, 170, 190, 208, 214, 214, 221, 221, 251], "L": [-41, -21, 70, 76, 77, 77, 80, 88, 119, 119, 127, 133, 143, 150, 155, 156, 161, 165, 172, 180, 188, 200, 214, 214, 224, 226, 242], "M": [55, 57, 58, 59, 69, 71, 95, 97, 108, 115, 122, 127, 135, 147, 153, 157, 165, 168, 168, 172, 178, 182, 194, 201, 218, 223, 224]}, "dispersion_cm-1": {"(ζ, 0, 0)": {"ζ = 0": [0, 0, 0, 67, 73, 85, 85, 109, 109, 112, 126, 126, 139, 146, 146, 158, 161, 161, 164, 164, 180, 180, 194, 220, 220, 226, 232], "ζ = 1/4*": [32, 32, 57, 65, 72, 77, 78, 105, 110, 120, 120, 123, 142, 144, 148, 157, 165, 167, 169, 169, 175, 179, 190, 215, 220, 225, 226], "ζ = 1/2": [55, 57, 58, 59, 69, 71, 95, 97, 108, 115, 122, 127, 135, 147, 153, 157, 165, 168, 168, 172, 178, 182, 194, 201, 218, 223, 224]}, "(ζ, ζ, 0)": {"ζ = 0": [0, 0, 0, 67, 73, 85, 85, 109, 109, 112, 126, 126, 139, 146, 146, 158, 161, 161, 164, 164, 180, 180, 194, 220, 220, 226, 232], "ζ = 1/3*": [59, 60, 60, 64, 64, 64, 101, 101, 106, 116, 116, 128, 137, 137, 160, 160, 161, 165, 175, 175, 182, 185, 192, 192, 216, 223, 223], "ζ = 1/2": [55, 57, 58, 59, 69, 71, 95, 97, 108, 115, 122, 127, 135, 147, 153, 157, 165, 168, 168, 172, 178, 182, 194, 201, 218, 223, 224]}, "(0, 0, ζ)": {"ζ = 0": [0, 0, 0, 67, 73, 85, 85, 109, 109, 112, 126, 126, 139, 146, 146, 158, 161, 161, 164, 164, 180, 180, 194, 220, 220, 226, 232], "ζ = 1/4": [45, 53, 53, 57, 76, 76, 89, 98, 98, 123, 129, 129, 144, 150, 150, 153, 153, 171, 171, 176, 200, 200, 206, 206, 220, 220, 233], "ζ = 1/2": [-49, 34, 71, 71, 78, 78, 92, 92, 106, 137, 137, 144, 144, 144, 151, 161, 161, 162, 162, 170, 190, 208, 214, 214, 221, 221, 251]}}, "density_of_states": {"bin_width_cm-1": 20, "percent_of_modes": [0, 2, 4, 14, 6, 5, 11, 16, 13, 7, 11, 7, 1], "percent_imaginary": 1.4}, "mean_frequency_cm-1": null, "zero_point_energy_meV_per_atom": null, "vibrational_entropy_J_per_K_mol_atoms": null, "isochoric_heat_capacity_J_per_K_mol_atoms": null}, "ground_state": {"method": "r²SCAN", "program": "our DFT code", "energy_above_hull_meV_per_atom": 36, "magnetic_order": "none"}, "notes_on_the_results": {"notes": ["The imaginary modes weren't calculated again with more k-points, although too few can make one where the bands are steep.", "There are imaginary modes at 2 of the 6 wavevectors that were calculated. The lowest calculated mode is 49i cm⁻¹ at A. It has 92% of its kinetic energy on Pt, and moves the atoms mostly along c. Pt moves furthest. So the crystal, as calculated, would distort at 0 K, unless zero-point motion prevents it. Heat can make such a structure stable, which harmonic phonons can't show.", "The sums over the modes don't count as values, since they need every mode to be real. With every imaginary mode, which is 1.4% of all, taken as a real one of the same size, the sums over the zone give a mean frequency of 139 cm⁻¹, a zero-point energy of 25.9 meV per atom, and at 298 K an entropy of 38.3 and a heat capacity of 23.9 J/(K·mol of atoms).", "The remaining notes are on the crystal's structure and ground state.", "The crystal lies 36 meV per atom above another structure of this formula, one from OQMD in space group F-43m."]}, "run_times": {"this_property": ["Our DFT code, r²SCAN single point (9 atoms, 768 k-points): 32 s on 4 vCPUs (AMD EPYC).", "Our DFT code, r²SCAN single point, 39 runs: from 31 s (9 atoms, 768 k-points) to 3.2 min (36 atoms, 192 k-points) on 16 vCPUs (AMD EPYC), summing to 60 min.", "phonopy, phonon spectrum and thermal properties from given force constants (9 atoms): 1 s on 4 vCPUs (AMD EPYC).", "phonopy, phonon density of states from given force constants (9 atoms): 1 s on 4 vCPUs (AMD EPYC).", "phonopy, phonon dispersion from given force constants (9 atoms): 2 s on 4 vCPUs (AMD EPYC).", "Together these used 16 vCPU-hours."]}}